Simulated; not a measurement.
{"formula": "Cd4SiSe6", "space_group": "Cc", "property": "band gap", "method": {"name": "HSE06, without phonons or spin–orbit coupling, but for the values that name the coupling", "program": "dft", "known_error": "In our tests on 150 semiconductors to which it gave 1 to 4 eV, HSE06 missed the measured gap by 0.3 eV on average, and was up to about 1 eV too narrow in ionic ones."}, "structure": {"cell": {"a": 12.868, "b": 7.376, "c": 12.842, "beta": 110.08}, "sites": [["Cd", "4a", 0, 0.0718, 0], ["Cd", "4a", 0.1314, 0.2995, 0.343], ["Cd", "4a", 0.315, 0.3914, 0.6943], ["Cd", "4a", 0.3414, 0.105, 0.0091], ["Si", "4a", 0.0663, 0.2336, 0.7569], ["Se", "4a", 0.1071, 0.4797, 0.6708], ["Se", "4a", 0.1421, 0.2791, 0.9423], ["Se", "4a", 0.1416, 0.0119, 0.2066], ["Se", "4a", 0.3216, 0.2507, 0.5074], ["Se", "4a", 0.3806, 0.2555, 0.2102], ["Se", "4a", 0.4465, 0.2654, 0.8866]], "relaxed_in": "r²SCAN+rVV10", "starting_structure": "a measured one from the Crystallography Open Database"}, "values": {"band_gap_eV": 1.79, "gap_type": "direct", "valence_top_at": "Γ", "conduction_bottom_at": "Γ", "least_direct_gap_eV": 1.79, "band_gap_with_spin_orbit_eV": 1.75}, "measured": ["Measured: band gap 1.95 eV (monoclinic).", "Measured: band gap 1.74 eV (single crystal, direct, photocurrent quantum yield spectra)."], "ground_state": {"method": "r²SCAN+rVV10", "program": "dft", "energy_above_hull_meV_per_atom": 0, "band_gap_eV": 1.31, "magnetic_order": "none"}, "notes_on_the_results": {"notes": ["The gap with spin–orbit coupling is HSE06's, less the 0.04 eV that the coupling takes from the gap in r²SCAN on this structure."]}, "run_times": {"this_property": ["HSE06 single point with band energies (22 atoms, 30 k-points, bands at 4 k-points): 61 s on 32 vCPUs (AMD EPYC).", "r²SCAN single point (22 atoms, 18 k-points): 61 s on 4 vCPUs (Intel Xeon Platinum 8124M).", "r²SCAN single point (22 atoms, 64 k-points): 29 s on 16 vCPUs (AMD EPYC).", "r²SCAN single point with band energies (22 atoms, 18 k-points, bands at 54 k-points): 70 s on 16 vCPUs (Intel Xeon).", "r²SCAN single point with band energies (22 atoms, 18 k-points, bands at 5 k-points): 53 s on 4 vCPUs (Intel Xeon Platinum 8375C).", "r²SCAN+SOC single point with band energies (22 atoms, 18 k-points, with a search for the band edges over many further k-points): 3.1 min on 16 vCPUs (AMD EPYC).", "Together these used 1.9 vCPU-hours.", "Of these, the runs added for a study of the band edges with spin–orbit coupling (methods run: r²SCAN, r²SCAN+SOC) used 84 vCPU-minutes.", "A calculation may also rest on runs that weren't added for it."]}}